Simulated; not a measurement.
{"series": "Capture at the (+4/+3) level of Ga on an anion's site, in several hosts", "what_changes": "the host", "about": "These values are gathered from the members' own records, and the series may have further members that aren't given here. A pair of members is compared in the methods that have both. The methods disagree on it if two put it in opposite orders, each by more than any stated margin, and it's otherwise too close to tell if one is within that margin. Signs are counted likewise. A percentage is null where the mean size is within the margin. Agreement between methods doesn't show that they're right.", "quantities": [{"quantity": "the level above the valence band, in eV", "methods_and_checks": ["DFT, in supercells of 120 to 224 sites, with the screened hybrid HSE06, r²SCAN with 1/ε∞ of exact exchange (DD-r²SCAN), the middle-range hybrid HISS and plain r²SCAN. Each has its own band edges and its own curves, along the line between the two charges' minima. A small v is a vacancy. HSE06's levels passed their lab check, missing 55 measured ones, mostly in Si, Ge and GaN, by 0.13 eV on average (10% of the gap), while HISS's and r²SCAN's failed it. HSE06's differences within a host missed by 0.14 eV, nearly their own mean size, its only three in oxides were about 0.4 eV too shallow, and no gate oxide or silicon nitride was checked."], "members": [{"member": "Ga_P in zinc-blende InP", "note": "+3 is never the stable charge. Its own record has further notes. In Ga_P(+4), Ga has left its site. In Ga_P(+3), Ga has left its site.", "HSE06": 0.36, "DD-r²SCAN": 0.33, "HISS": 0.52, "r²SCAN": 0.06}, {"member": "Ga_N in wurtzite GaN", "note": "+3 is never the stable charge.", "HSE06": 1.01, "DD-r²SCAN": 1.16, "HISS": 1.35, "r²SCAN": 0.4}], "agreement": {"margin": 0.03, "all methods": {"on_each_member's_sign": {"agree": 2, "disagree": 0}, "on_each_pair's_order": {"agree": 1, "disagree": 0}}, "DD-r²SCAN against HSE06": {"on_each_member's_sign": {"agree": 2, "disagree": 0}, "on_each_pair's_order": {"agree": 1, "disagree": 0}, "mean_difference": 0.06, "mean_absolute_difference_as_percent_of_the_mean_size": 13.1, "mean_absolute_difference_in_changes_between_members_as_percent_of_their_mean_size": 27.7}, "HISS against HSE06": {"on_each_member's_sign": {"agree": 2, "disagree": 0}, "on_each_pair's_order": {"agree": 1, "disagree": 0}, "mean_absolute_difference_as_percent_of_the_mean_size": 36.5, "mean_absolute_difference_in_changes_between_members_as_percent_of_their_mean_size": 27.7}, "r²SCAN against HSE06": {"on_each_member's_sign": {"agree": 2, "disagree": 0}, "on_each_pair's_order": {"agree": 1, "disagree": 0}, "mean_difference": -0.455, "mean_absolute_difference_as_percent_of_the_mean_size": 66.4, "mean_absolute_difference_in_changes_between_members_as_percent_of_their_mean_size": 47.7}}}, {"quantity": "the mean of the two charges' relaxation energies, in eV", "methods_and_checks": ["DFT, in supercells of 120 to 224 sites, with the screened hybrid HSE06, r²SCAN with 1/ε∞ of exact exchange (DD-r²SCAN), the middle-range hybrid HISS and plain r²SCAN. Each has its own band edges and its own curves, along the line between the two charges' minima. A small v is a vacancy. These missed their lab check: 20 in HSE06, mostly in GaN, were too large by 0.17 eV on average (53% of their mean), as an offset and not a factor, though changes within a host were good to 28%."], "members": [{"member": "Ga_P in zinc-blende InP", "note": "+3 is never the stable charge. Its own record has further notes. In Ga_P(+4), Ga has left its site. In Ga_P(+3), Ga has left its site."}, {"member": "Ga_N in wurtzite GaN", "note": "+3 is never the stable charge.", "HSE06": 0.72, "DD-r²SCAN": 0.72, "HISS": 0.76, "r²SCAN": 0.65}]}, {"quantity": "the classical barrier to capturing a hole, in eV, where the level is in the gap and the curves give one under 2.5", "methods_and_checks": ["DFT, in supercells of 120 to 224 sites, with the screened hybrid HSE06, r²SCAN with 1/ε∞ of exact exchange (DD-r²SCAN), the middle-range hybrid HISS and plain r²SCAN. Each has its own band edges and its own curves, along the line between the two charges' minima. A small v is a vacancy. These missed their lab check: half of 16 in HSE06 were 0.12 to 2.3 eV where the measured activation energy is under 0.09, so a high one doesn't show that the real capture is slow."], "members": [{"member": "Ga_P in zinc-blende InP", "note": "+3 is never the stable charge. Its own record has further notes. In Ga_P(+4), Ga has left its site. In Ga_P(+3), Ga has left its site.", "HSE06": 0.0, "DD-r²SCAN": 0.0, "HISS": 0.01, "r²SCAN": 0.04}, {"member": "Ga_N in wurtzite GaN", "note": "+3 is never the stable charge.", "HSE06": 0.05, "r²SCAN": 0.02}]}]}